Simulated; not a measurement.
{"formula": "VIrSi", "space_group": "F-43m", "property": "refractive index and optical absorption", "method": {"name": "r²SCAN by independent particles, moved to HSE06's gap, without excitons, local fields, phonons or spin–orbit coupling", "program": "dft", "known_error": "In our tests on 54 crystals with direct gaps over 1.2 eV, it missed the refractive index measured below the gap by 3% on average, while Abbe numbers were about a quarter too high, and absorption near the edge was often only half the measured."}, "notes": ["The onsets share the error of HSE06's gap. In our tests on nine compounds of Pd, Pt or Ir without moments, none an oxide, fluoride or chloride, HSE06 missed the measured gap by 0.3 eV on average, either way.", "The remaining notes are on the crystal's structure and ground state.", "In an intermetallic compound, boride, carbide or silicide of a transition metal, the gap in r²SCAN can be too wide as well as too narrow."], "caution": "Some of these results are doubtful; see the notes after them.", "structure": {"cell": {"a": 5.712}, "sites": [["V", "4a", 0, 0, 0], ["Ir", "4c", 0.25, 0.25, 0.25], ["Si", "4b", 0.5, 0.5, 0.5]], "relaxed_in": "r²SCAN", "starting_structure": "a calculated one from the Alexandria database"}, "values": {"refractive_index_at_long_wavelengths": 4.47, "electronic_permittivity": 19.9, "refractive_index_at_589_nm": 7.77, "abbe_number": null, "onset_of_direct_absorption_at_1_per_μm_eV": 1.99, "onset_above_band_gap_eV": 0.84, "onset_of_direct_absorption_at_10_per_μm_eV": 2.07, "direct_absorption_at_589_nm_per_μm": 22, "efficiency_of_an_ideal_solar_cell_0.5_μm_thick_by_direct_absorption_percent": 11.2}, "ground_state": {"method": "r²SCAN", "program": "dft", "energy_above_hull_meV_per_atom": 62, "magnetic_order": "none"}, "notes_on_the_results": {"notes": ["Every transition is moved up by 0.74 eV, which makes the least direct gap 1.99 eV, as in HSE06. The band gap in HSE06 is 1.15 eV, and without phonons nothing is absorbed between the two.", "The transition across r²SCAN's least direct gap, at X, is allowed: its Kane energy 2|p|²/m is 1.58 eV, as a mean over polarisations. That is summed over the 2 transitions within about 0.03 eV of the lowest.", "Up to 9 eV, the mean ε₂, smoothed by 0.1 eV, has peaks of 43 at 2.4 eV, 23 at 5.4 eV and 7.6 at 8.1 eV.", "Light of 589 nm lies above the direct gap, so the index there is the real part of a complex one, which we haven't tested and which can change fast with the wavelength. The index doesn't rise from 656 nm to 486, where it is 5.99 and 4.92, so it has no Abbe number.", "Sunlight (AM1.5G) offers 42.7 mA/cm² above the band gap of 1.15 eV, of which a film 500 nm thick on a mirror, with no reflection at its front, absorbs 14.8 by direct transitions. With only the radiative loss of a perfect absorber with that gap, a film's efficiency would be 11.2%. With so indirect a gap a real film also absorbs with a phonon's help, as silicon does, and could be far more efficient.", "Spin–orbit coupling, which is left out, narrows the least direct gap by 0.19 eV, and may move the onsets by as much.", "The remaining notes are on the crystal's structure and ground state.", "The crystal lies 62 meV per atom above another structure of this formula, one built by analogy with a form of MnIrSi, in space group Pnma."]}, "run_times": {"this_property": ["HSE06 single point with band energies, 2 runs (3 atoms, 7×7×7 k-mesh): 6 s (bands at 1 k-point) and 11 s (bands at 4 k-points) on 16 vCPUs (Intel Xeon).", "r²SCAN single point with independent-particle optics (3 atoms, 9×9×9 k-mesh, 38 bands, k·p interpolation between the k-points): 24 s on 4 vCPUs (Intel Xeon).", "r²SCAN single point with independent-particle optics (3 atoms, 9×9×9 k-mesh, 1 k-point for the optics, 15 empty bands): 10 s on 4 vCPUs (Intel Xeon).", "Together these used 6.8 vCPU-minutes."]}}